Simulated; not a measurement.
{"series": "O2* → 2 O* on Mo₃Si(110)", "what_changes": "the layer that covers the face", "about": "These values are gathered from the members' own records, and the series may have further members that aren't given here. A pair of members is compared in the methods that have both. The methods disagree on it if two put it in opposite orders, each by more than any stated margin, and it's otherwise too close to tell if one is within that margin. Signs are counted likewise. A percentage is null where the mean size is within the margin. Agreement between methods doesn't show that they're right.", "quantities": [{"quantity": "the top above the free molecule, in eV", "methods_and_checks": ["Plane-wave PAW DFT. rev-vdW-DF2 made the structures and vibrations, from starts that learned potentials proposed, and r²SCAN+rVV10, optB88-vdW and RPBE are single points on those structures. optB88-vdW is close kin to rev-vdW-DF2, so their agreement shows little. RPBE has no dispersion, so it binds large fragments too weakly, to the slab and to each other. A star marks what is adsorbed. Energies are electronic, with no zero-point energy unless they say so. PET-MAD ran with D3 dispersion. A covered cell keeps its whole layer, and no barrier to getting through that is counted. Against 15 barriers of small molecules on Ru, Rh, Ir and NiAl, derived from measurements (three are those of functionals that match molecular beams, one of them RPBE), the mean absolute error was 0.41 eV (46% of the mean size) in rev-vdW-DF2, 0.50 (55%) in r²SCAN+rVV10, 0.35 (39%) in optB88-vdW and 0.16 (18%) in RPBE. On average rev-vdW-DF2 put the 7 from the gas 0.56 eV (77%) too low, the 5 splittings on the surface 0.29 eV (31%) too low and the 3 recombinations 0.28 eV (22%) too high. In rev-vdW-DF2, 29 differences between them of over 0.2 eV (0.87 on average) were 58% off, and 86% had the right sign. So rev-vdW-DF2 missed our pass mark (0.2 eV and 25%, with differences under 50% off and 85% right in sign). RPBE met it. Trends between faces are barely tested. No measured case had a halogen, a precursor or a large ligand, or was on Mo or a silicide. That check is of clean faces. Among spectators only two values were checked, water's binding among O on Ru and CO's barrier to burning among O on Rh (with 0.44 of a layer, against the measured 0.5), and the mean absolute error was 0.18 eV (20% of the mean size) in rev-vdW-DF2, 0.33 (37%) in r²SCAN+rVV10, 0.18 (21%) in optB88-vdW and 0.27 (30%) in RPBE. These are too few for a pass."], "members": [{"member": "none", "rev-vdW-DF2": -2.48, "r²SCAN+rVV10": -2.28, "optB88-vdW": -2.58, "RPBE": -1.8}, {"member": "O*, 23 in the cell, or 17.0 a nm²", "note": "Its own record lists doubts. ", "r²SCAN+rVV10": -2.72, "optB88-vdW": -2.64, "RPBE": -1.88}]}]}